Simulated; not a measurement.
{"formula": "YPt", "space_group": "Cmcm", "property": "plasma frequency and Fermi velocity", "method": {"name": "r²SCAN", "program": "The DFT code and BoltzTraP2 26.3.1", "known_error": "In our tests on 28 metals, its plasma frequencies missed the measured ones by 13% in the median and were mostly too high, most of all in the magnets Fe and FeSn, at 1.7 and 2.6 times the measured."}, "notes": ["BoltzTraP2 interpolated the bands from 396 irreducible k-points. The sums over the Fermi surface are at 300 K, without spin–orbit coupling. The plasma frequency is Drude's, unscreened. All electrons are taken to have one mean free path λ, which isn't calculated. Correlations that make electrons heavier are left out."], "caution": "The crystal's structure or ground state is in some doubt; see the notes after the results.", "values": {"plasma_frequency_eV": 5.0, "rms_fermi_velocity_1e5_m_per_s": 5.6, "resistivity_times_mean_free_path_1e-16_ohm_m2": 11.7, "lowest_plasma_frequency_eV": 3.84, "highest_plasma_frequency_eV": 5.95, "resistivity_times_mean_free_path_along_best_axis_1e-16_ohm_m2": 8.68, "resistivity_times_mean_free_path_along_worst_axis_1e-16_ohm_m2": 20.5}, "structure": {"cell": {"a": 3.781, "b": 10.535, "c": 4.444}, "sites": [["Y", "4c", 0, 0.1384, 0.25], ["Pt", "4c", 0, 0.4131, 0.25]], "relaxed_in": "r²SCAN", "starting_structure": "a calculated one from the Alexandria database"}, "ground_state": {"method": "r²SCAN", "program": "dft", "energy_above_hull_meV_per_atom": 10, "magnetic_order": "none"}, "notes_on_the_results": {"notes": ["The plasma frequency is 5.95 eV along c, 5.00 along a and 3.84 along b, with a root mean square of 5.00. On their own k-mesh, these sums have 0.68 states per eV and atom at the Fermi level.", "The resistivity times λ is 8.68 × 10⁻¹⁶ Ω m² along c, 10.8 along a and 20.5 along b, with a harmonic mean of 11.7.", "The remaining notes are on the crystal's structure and ground state.", "The crystal lies 10 meV per atom above another structure of this formula, one from the Materials Project in space group Pnma."]}, "run_times": {"this_property": ["r²SCAN single point with band energies, 3 runs (4 atoms, 480 k-points): from 10 s (bands at 150 k-points) to 14 s (bands at 320 k-points) on 4 vCPUs (AMD EPYC), summing to 36 s.", "BoltzTraP2, band interpolation and Boltzmann transport, 2 runs (4 atoms, 3 bands): 7 s (150 irreducible k-points) and 7 s (396 irreducible k-points) on 4 vCPUs (AMD EPYC).", "Together these used 3.3 vCPU-minutes."]}}